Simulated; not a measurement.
{"step": "CH3Br* → CH3* + Br*", "face": "ε-TaN(10-11)", "about": "Part of a network of reactions for the thermal atomic layer deposition of TaN on itself. The slab was cut from the crystal at rev-vdW-DF2's lattice (a = 5.210, c = 2.913 Å), and is 9.2 Å thick, with its lowest 58% of atoms held and N outermost. In rev-vdW-DF2 it had the lowest surface energy of 12 endings with the film's own formula, of 4 low-index faces that aren't polar, each in its smallest cell. In rev-vdW-DF2's tests of this slab with Cl, CO and an adatom, a finer k-mesh than the energies' moved an energy of adsorption by up to 0.02 eV (0.7%), a wider cell (where the site was the same) by 0.006 eV (0.3%), and more held layers by 0.03 eV (1.1%), where the percentages are of those energies' mean size. Vibrations are taken on a rigid slab, so by the reduced mass the stretch of a bond to one of its N, other than H's, can be a quarter or more too low. The film is taken to be this form of the crystal, though it may grow in another, or be amorphous.", "method": "Plane-wave PAW DFT in our DFT code. rev-vdW-DF2 made the structures and vibrations, from starts that learned potentials proposed, and r²SCAN+rVV10, optB88-vdW and RPBE are single points on those structures. optB88-vdW is close kin to rev-vdW-DF2, so their agreement shows little, and RPBE has no dispersion, so it binds large fragments too weakly. A star marks what is adsorbed. Each fragment is alone in its cell on a clean face, where a film that grows is crowded and rough. Energies are electronic, with no zero-point energy unless they say so. The slab is Ta48N48, with its lowest 56 atoms held, in a cell of 1.12 nm² by 25 Å, with a dipole correction. Its k-mesh is 2×2 shifted for structures and 3×3 shifted for energies, which are extrapolated from a Gaussian smearing of 0.2 eV. Each energy had a search for lower electronic states. rev-vdW-DF2's also tested for a magnet, and the other methods have spin only where it found one. Wavenumbers are with the slab held still, so by the reduced mass the stretch of a bond to one of its atoms is too low, by up to about half where that atom is much the lighter. Reactants and products are each at their lowest found, and apart, from runs that aren't among those timed here. Free molecules and solids were relaxed in rev-vdW-DF2 too, in cells and meshes of their own, and each method has one cutoff for them and the slab. Atoms count as bonded within 1.22 times the sum of their covalent radii plus 0.1 Å, and hollows of different stacking aren't told apart.", "search": "The learned potential PET-MAD began 18 scans and 40 guesses with the bonds half made, and refined the lowest, which it also tried at 24 other places. Another learned potential climbed from 32 copies of the lowest tops. DFT tried 3 of the lowest paths, and a lower one may exist. Moves between sites and conformers are taken to be faster than the step. One calculator jumped between all these structures, which is the likely cause of any warning on its trajectory's energy.", "known_errors": ["Against 15 barriers of small molecules on Ru, Rh, Ir and NiAl, derived from measurements (three are those of functionals that match molecular beams, one of them RPBE), the mean absolute error was 0.41 eV (46% of the mean size) in rev-vdW-DF2, 0.50 (55%) in r²SCAN+rVV10, 0.35 (39%) in optB88-vdW and 0.16 (18%) in RPBE. On average rev-vdW-DF2 put the 7 from the gas 0.56 eV (77%) too low, the 5 splittings on the surface 0.29 eV (31%) too low and the 3 recombinations 0.28 eV (22%) too high. In rev-vdW-DF2, 29 differences between them of over 0.2 eV (0.87 on average) were 58% off, and 86% had the right sign. So rev-vdW-DF2 missed our pass mark (0.2 eV and 25%, with differences under 50% off and 85% right in sign). RPBE met it. Trends between faces are barely tested. No measured case had a halogen, a precursor or a large ligand, or was on Mo or a silicide.", "A random 162 steps were searched again on PET-MAD alone, about three times as hard and from another seed. In rev-vdW-DF2 its top was over 0.1 eV lower (about 14% of a typical barrier) in 24, and that much higher in 11. Only 10 of the lower ones were converged saddles that lead to the products, and those were at most 0.5 eV lower.", "As a test of the program alone, VASP made r²SCAN+rVV10 single points on the same structures for 1099 steps of smaller fragments without spin. Its barriers differed from our DFT code's by a mean 0.004 eV (0.6% of their mean size), and by at most 0.03."], "outcome": "The top is a saddle that was converged on DFT's forces, with a negative curvature along its mode. DFT relaxations from its two sides gave the structures before and after it. Those could stop at 0.05 eV/Å, so either may be a shelf and no true minimum.", "top_above_the_reactants_eV": {"rev-vdW-DF2": 0.25, "r²SCAN+rVV10": 0.0, "optB88-vdW": 0.19, "RPBE": 0.15, "range": "0.25 eV, 169% of their mean size (0.25 eV without RPBE)"}, "top_above_the_free_molecule_eV": {"rev-vdW-DF2": -1.02, "r²SCAN+rVV10": -1.39, "optB88-vdW": -1.14, "RPBE": -0.43, "range": "0.96 eV, 96% of their mean size (0.37 eV without RPBE)", "signs": "agree"}, "reaction_energy_eV": {"rev-vdW-DF2": -2.39, "r²SCAN+rVV10": -2.66, "optB88-vdW": -2.46, "RPBE": -2.36, "range": "0.30 eV, 12% of their mean size (0.27 eV without RPBE)", "signs": "agree"}, "rates": {"about": "By transition-state theory, at kT/h over the highest in free energy of the top and the two sides, with no tunnelling, diffusion or count of equivalent paths. Where two fragments meet, a constant is per site, and is to be multiplied by both coverages. The adsorbate's atoms vibrate harmonically on a rigid slab, with imaginary modes and those under 50 cm⁻¹ raised to that, which understates the entropy of what is loosely bound.", "°C": [200, 300, 400], "forward": {"rev-vdW-DF2_zero_point_change_to_the_top_eV": -0.1, "rev-vdW-DF2_prefactor_over_the_top_at_300_°C_per_s": "2.9e+13", "log10_rate_constant_per_s": {"rev-vdW-DF2": [11.8, 12.2, 12.5], "r²SCAN+rVV10": [13.0, 13.1, 13.1], "optB88-vdW": [12.5, 12.7, 12.9], "RPBE": [12.8, 13.0, 13.1], "range": [1.2, 0.9, 0.6], "range_without_RPBE": [1.2, 0.9, 0.6]}}, "backward": {"rev-vdW-DF2_zero_point_change_to_the_top_eV": -0.05, "rev-vdW-DF2_prefactor_over_the_top_at_300_°C_per_s": "5.3e+13", "log10_rate_constant_per_s": {"rev-vdW-DF2": [-14.0, -9.1, -5.6], "r²SCAN+rVV10": [-15.7, -10.6, -7.0], "optB88-vdW": [-14.1, -9.1, -5.7], "RPBE": [-12.6, -7.9, -4.7], "range": [3.1, 2.7, 2.3], "range_without_RPBE": [1.7, 1.5, 1.4]}}, "from_the_gas": {"about": "Of an ideal gas that is trapped at every collision, and then either leaves or takes this step, on 15 sites a nm².", "collisions_per_site_and_s_at_10_Pa": [8300.0, 7500.0, 6900.0], "log10_chance_per_collision": {"rev-vdW-DF2": [0.0, 0.0, 0.0], "r²SCAN+rVV10": [0.0, 0.0, 0.0], "optB88-vdW": [0.0, 0.0, 0.0], "RPBE": [0.0, 0.0, 0.0], "range": [0.0, 0.0, 0.0], "range_without_RPBE": [0.0, 0.0, 0.0]}}}, "in_rev-vdW-DF2": {"apart": {"CH3Br*": "Br to 2 Ta", "Br*": "Br to 2 Ta", "CH3*": "C to 1 Ta"}, "along_the_path": {"before": {"eV_against_the_top_on_the_structures_mesh": -0.22, "parting_C1–Br5_Å": 2.1, "bonded": "Br to 2 Ta"}, "top": {"eV_against_the_top_on_the_structures_mesh": 0.0, "parting_C1–Br5_Å": 2.78, "bonded": "Br to 2 Ta"}, "after": {"eV_against_the_top_on_the_structures_mesh": -2.65, "parting_C1–Br5_Å": 4.94, "bonded": "C to 2 Ta; H to 1 Ta; Br to 2 Ta"}}, "at_the_top": {"bonds_to_the_slab_Å": {"Br5–Ta(s)": [2.6, 2.95]}, "own_bonds_Å": {"C1–H2": 1.09, "C1–H3": 1.09, "C1–H4": 1.09}, "bader_charge_e": -0.49, "bader_charges_e": {"C1": -0.11, "H2": 0.03, "H3": 0.06, "H4": 0.04, "Br5": -0.51}, "work_function_eV": {"clean": 4.28, "with_it": 4.25}, "d_band_centre_of_the_bonded_atoms_when_clean_eV": 0.88, "moment_of_the_cell_μB": 0.46, "largest_move_of_a_slab_atom_Å": 0.06, "wavenumbers_cm-1": "118i 43 64 71 74 98 164 370 396 672 1358 1366 3016 3189 3194", "structure_Å": "C1 0.00 0.00 2.96; H2 0.56 0.93 2.92; H3 -0.79 -0.17 2.23; H4 0.05 -0.61 3.86; Br5 1.86 -1.42 1.46; Ta(s) 0.38 -2.53 -0.84; Ta(s) 2.63 0.09 -0.51"}}, "notes": ["No barrier was sought between the gas and its adsorbed state."], "run_times": ["a search for a fragment's poses with the learned potential PET-MAD (101 atoms): 253 s on 16 vCPUs (AMD EPYC).", "a search for a step's saddles with the learned potential PET-MAD (101 atoms): 1,119 s on 16 vCPUs (AMD EPYC).", "rev-vdW-DF2 search for a saddle and its ends in our DFT code, with the learned potential PET-MAD choosing the steps, 3 runs (101 atoms): 266 to 3,170 s each on 16 vCPUs (AMD EPYC, Intel Xeon).", "rev-vdW-DF2 relaxation of a slab in our DFT code (96 atoms): 72 s on 16 vCPUs (AMD EPYC).", "rev-vdW-DF2 single point on a slab in our DFT code, with a search for lower electronic states, 3 runs (96 to 101 atoms): 51 to 1,073 s each on 16 vCPUs (AMD EPYC, Intel Xeon).", "r²SCAN+rVV10 single point on a slab in our DFT code, with a search for lower electronic states (96 atoms): 514 s on 16 vCPUs (Intel Xeon).", "optB88-vdW single point on a slab in our DFT code, with a search for lower electronic states (96 atoms): 78 s on 16 vCPUs (AMD EPYC).", "RPBE single point on a slab in our DFT code, with a search for lower electronic states (96 atoms): 153 s on 16 vCPUs (Intel Xeon).", "searches for saddles and their ends with a learned potential, and not DFT (101 atoms): 45 s on one shared H100.", "r²SCAN+rVV10 single point on a slab in our DFT code, with a search for lower electronic states, 2 runs (101 atoms): 1,113 to 1,203 s each on 32 vCPUs (AMD EPYC, Intel Xeon).", "optB88-vdW single point on a slab in our DFT code, with a search for lower electronic states, 2 runs (101 atoms): 274 to 1,350 s each on 32 vCPUs (AMD EPYC).", "RPBE single point on a slab in our DFT code, with a search for lower electronic states, 2 runs (101 atoms): 254 to 335 s each on 32 vCPUs (AMD EPYC, Intel Xeon).", "rev-vdW-DF2 force constants of an adsorbate by finite differences in our DFT code, 2 runs (101 atoms): 2,423 to 4,926 s each on 16 vCPUs (Intel Xeon).", "rev-vdW-DF2 single point on a slab in our DFT code, with a search for lower electronic states (101 atoms): 358 s on 32 vCPUs (AMD EPYC)."]}